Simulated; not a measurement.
{"formula": "Nd2Ti4O11", "space_group": "C2/c", "property": "Bader charges", "method": {"name": "r²SCAN, with Bader's analysis of the density", "program": "our DFT code", "known_error": "In our tests on ten compounds of lanthanides with 4f in the core, our DFT code's charge on the lanthanide was 0.03 to 0.08 e higher than VASP's, and no other element's differed by more."}, "notes": ["Sites are numbered by element in the order of the structure's list, and are given only where an element's atoms differ by 0.05 e or more.", "A Bader charge is not an oxidation state: in a salt it's usually smaller, and in an alloy it also counts how the atoms share the space.", "Our own script averages the atoms' charges, and gives any maximum of the density on a bond between two like atoms of a non-metal or metalloid to those atoms.", "The remaining notes are on the crystal's structure and ground state.", "Nd is calculated as trivalent, with its 4f electrons held in the core, so their moment and levels are left out. Its PAW file is pslibrary's, regenerated with an added f projector that was set by agreement with VASP.", "The gap in r²SCAN is usually too narrow, but the 4f levels that are left out, above all Pr's and Tb's, can really lie inside a wide gap, and make the real one narrower still."], "structure": {"cell": {"a": 13.6, "b": 5.09, "c": 12.752, "beta": 108.86}, "sites": [["Nd", "8f", 0.1978, 0.0056, 0.094], ["Ti", "8f", 0.0301, 0.4485, 0.9026], ["Ti", "8f", 0.1099, 0.057, 0.3097], ["O", "4e", 0, 0.3451, 0.25], ["O", "8f", 0.045, 0.1424, 0.6682], ["O", "8f", 0.0676, 0.351, 0.0558], ["O", "8f", 0.1384, 0.2792, 0.4386], ["O", "8f", 0.1578, 0.2293, 0.9033], ["O", "8f", 0.2189, 0.1642, 0.2774]], "relaxed_in": "r²SCAN", "starting_structure": "a calculated one from the Materials Project"}, "values": {"mean_charges_e": {"Nd": 2.3, "Ti": 2.3, "O": -1.25}, "charges_of_unlike_sites_e": {"Ti1": 2.34, "Ti2": 2.26, "O1": -1.32, "O2": -1.29, "O3": -1.2, "O4": -1.28, "O5": -1.28, "O6": -1.19}, "mean_basin_volumes_Å3": {"Nd": 16.2, "Ti": 7.0, "O": 13.5}}, "ground_state": {"method": "r²SCAN", "program": "our DFT code", "energy_above_hull_meV_per_atom": 0, "magnetic_order_without_4f_moments": "none"}, "run_times": {"this_property": ["Our DFT code, r²SCAN single point with Bader charges (34 atoms, 120 k-points): 27 s on 16 vCPUs (AMD EPYC)."]}}